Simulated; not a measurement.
{"series": "Guests in place of Co at the Σ5 (310)[001] symmetric tilt boundary of CoAl (CsCl type)", "what_changes": "the guest", "about": "These values are gathered from the members' own records, and the series may have further members that aren't given here. A pair of members is compared in the methods that have both. The methods disagree on it if two put it in opposite orders, each by more than any stated margin, and it's otherwise too close to tell if one is within that margin. Signs are counted likewise. A percentage is null where the mean size is within the margin. Agreement between methods doesn't show that they're right.", "quantities": [{"quantity": "segregation energy, in eV: the guest's lowest form at the boundary less its lowest in the bulk, so negative where it's bound", "methods_and_checks": [{"for": ["Al in place of Co", "Si in place of Co", "P in place of Co", "S in place of Co", "Ti in place of Co", "Mn in place of Co", "Cu in place of Co"], "about": "A guest is kept to its named sort of site, in the bulk too, though it may prefer another. In our tests on 6 cases in conducting compounds, twice the area moved the lowest segregation energy by 0.03 eV on average (3% of the mean size, and at most 0.05 eV), and the change in the work of separation by 0.02 eV on average (2% of the mean size, and at most 0.03 eV). Harder searches on other potentials found a form over 0.05 eV lower, in the bulk or at the boundary, in 1 of 20 random cases, and on the faces in 1 of 20. The wider cells were of NiAl, RuAl and TiN, the searches were in those, ZrN and TaN, and neither had a silicide or an antisite. Too few measurements could be compared to pass or fail our segregation energies in conducting compounds. Against the only one, a loosely measured free energy in NiAl, r²SCAN bound the guest too strongly, by 438% of the measured size."}, {"for": ["Cl in place of Co"], "about": "A guest is kept to its named sort of site, in the bulk too, though it may prefer another. In our tests on 6 cases in conducting compounds, twice the area moved the lowest segregation energy by 0.03 eV on average (3% of the mean size, and at most 0.05 eV), and the change in the work of separation by 0.02 eV on average (2% of the mean size, and at most 0.03 eV). Harder searches on other potentials found a form over 0.05 eV lower, in the bulk or at the boundary, in 1 of 20 random cases, and on the faces in 1 of 20. The wider cells were of NiAl, RuAl and TiN, the searches were in those, ZrN and TaN, and neither had a silicide or an antisite. Too few measurements could be compared to pass or fail our segregation energies in conducting compounds. Against the only one, a loosely measured free energy in NiAl, r²SCAN bound the guest too strongly, by 438% of the measured size."}], "members": [{"member": "Al in place of Co"}, {"member": "Si in place of Co"}, {"member": "P in place of Co"}, {"member": "S in place of Co"}, {"member": "Cl in place of Co"}, {"member": "Ti in place of Co"}, {"member": "Mn in place of Co"}, {"member": "Cu in place of Co"}]}, {"quantity": "change in the ideal work of separation, in eV for each guest, when the boundary is parted into two free faces, with the guest in its lowest form on or just under either face", "methods_and_checks": ["A guest is kept to its named sort of site, in the bulk too, though it may prefer another. In our tests on 6 cases in conducting compounds, twice the area moved the lowest segregation energy by 0.03 eV on average (3% of the mean size, and at most 0.05 eV), and the change in the work of separation by 0.02 eV on average (2% of the mean size, and at most 0.03 eV). Harder searches on other potentials found a form over 0.05 eV lower, in the bulk or at the boundary, in 1 of 20 random cases, and on the faces in 1 of 20. The wider cells were of NiAl, RuAl and TiN, the searches were in those, ZrN and TaN, and neither had a silicide or an antisite. Too few measurements could be compared to pass or fail our changes to cohesion in conducting compounds. r²SCAN had the right sign for 0 of 2 guests that mechanical tests find to strengthen NiAl's boundaries, or for 2 of 2 with the guest left where the cut finds it. No other compound was checked."], "members": [{"member": "Al in place of Co"}, {"member": "Si in place of Co"}, {"member": "P in place of Co"}, {"member": "S in place of Co"}, {"member": "Cl in place of Co"}, {"member": "Ti in place of Co"}, {"member": "Mn in place of Co"}, {"member": "Cu in place of Co"}]}]}